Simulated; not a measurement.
{"fragment": "CH3", "formula": "CH3", "covered_by": "iPr-dad*, 1 in the cell, or 0.6 a nm²", "abbreviations": {"iPr-dad": "1,4-diisopropyl-1,4-diazabutadiene, C8H16N2"}, "face": "CoSi(100)", "about": "Part of a network of reactions for the thermal atomic layer deposition of CoSi on itself. The slab was cut from the crystal at rev-vdW-DF2's lattice (a = 4.419 Å), and is 7.5 Å thick, with its lowest 50% of atoms held and Co and Si outermost. In rev-vdW-DF2 it had the lowest surface energy, by only 1 to 3%, of 29 endings of 6 low-index faces that aren't polar, each in its smallest cell, at chemical potentials midway between those of the film's equilibria with its two neighbouring solids. In rev-vdW-DF2's tests of this slab with Cl, CO and an adatom, a finer k-mesh than the energies' moved an energy of adsorption by up to 0.008 eV (0.5%), a wider cell (where the site was the same) by 0.005 eV (0.3%), and more held layers by 0.01 eV (0.7%), where the percentages are of those energies' mean size. The clean slab has no moment in rev-vdW-DF2, but r²SCAN+rVV10 has a magnetic state that is 20 meV an atom lower, which isn't used.", "method": "Plane-wave PAW DFT in our DFT code. rev-vdW-DF2 made the structures and vibrations, from starts that learned potentials proposed, and r²SCAN+rVV10, optB88-vdW and RPBE are single points on those structures. optB88-vdW is close kin to rev-vdW-DF2, so their agreement shows little. RPBE has no dispersion, so it binds large fragments too weakly, to the slab and to each other. A star marks what is adsorbed. Energies are electronic, with no zero-point energy unless they say so. PET-MAD ran with D3 dispersion. The slab is Co64Si64, with its lowest 64 atoms held, in a cell of 1.56 nm² by 25 Å, with a dipole correction. Its k-mesh is 2×2 shifted for structures and 2×2 shifted for energies, which are extrapolated from a Gaussian smearing of 0.2 eV. Each energy had a search for lower electronic states. rev-vdW-DF2's also tested for a magnet, and the other methods have spin only where it found one. In a bond or a structure the slab's atoms are marked (s) and the layer's (l), and z is from the slab's highest atom under the layer alone. Atoms count as bonded within 1.22 times the sum of their covalent radii plus 0.1 Å, and hollows of different stacking aren't told apart. Wavenumbers are with the slab held still, so by the reduced mass the stretch of a bond to one of its atoms is too low, by up to about half where that atom is much the lighter. The layer is held still too, so the stretch of a heavy atom's bond to one of its light atoms can be several times too low. The layer's copies are spectators, and whatever the equation names is added to them. Every structure has that same count, which stay whole on the slab but are arranged anew, and its energy is taken against the layer alone, as its own search arranged it, which needn't be the lowest way. What is added can squeeze the spectators into the rest of a small cell, which can cost more than on a wide face at this coverage. Only a metal atom that is added, bare or in a complex, may bond to spectators, and not if one of its ligands is their like. Any other bond to one counts as another species, and so as another step. Whether such a layer would form, or last at a process's temperature, isn't tested here.", "the_layer_alone_in_rev-vdW-DF2": {"copies_by_their_bonds": {"C to 1 Co; C to 1 Co and 1 Si; N to 1 Co and 1 Si; N to 1 Si": 1}}, "known_errors": ["Against 9 binding energies of H, O and small molecules on Ru, Rh and Ir, derived from measurements, the mean absolute error was 0.33 eV (29% of the mean size) in rev-vdW-DF2, 0.49 (43%) in r²SCAN+rVV10, 0.33 (29%) in optB88-vdW and 0.29 (25%) in RPBE. In rev-vdW-DF2, all of them were too strong. RPBE's error is mostly that of NH₃ and two alkanes, which it binds too weakly or not at all. In rev-vdW-DF2, 7 differences between them of over 0.2 eV (0.61 on average) were 25% off, and 100% had the right sign. So rev-vdW-DF2 missed our pass mark (0.2 eV and 25%, with differences under 50% off and 85% right in sign). Trends between faces are barely tested. No measured case had a halogen, a precursor or a large ligand, or was on Mo or a compound.", "That check is of clean faces. Among spectators only two values were checked, water's binding among O on Ru and CO's barrier to burning among O on Rh (with 0.44 of a layer, against the measured 0.5), and the mean absolute error was 0.18 eV (20% of the mean size) in rev-vdW-DF2, 0.33 (37%) in r²SCAN+rVV10, 0.18 (21%) in optB88-vdW and 0.27 (30%) in RPBE. These are too few for a pass.", "A lower arrangement may exist. A fragment that is no step's reactant has seldom had such a start.", "Of 161 random states and tops on covered faces, a search twice as long from another seed found one lower by over 0.1 eV for 29 (18%), by 1.12 eV at most, and only a higher one for 25. It found one for 1 of the 2 that had none.", "In 14 random cases with no spin in the narrower cells, VASP's r²SCAN+rVV10 gave the saddles' heights over their two ends within 0.008 eV of this program's on average (1.0% of their mean size), and 0.04 eV at worst."], "search": "The learned potential PET-MAD relaxed 72 starts, and then 32 changes to the lowest. Some were set aside, as a spectator broke up (6 starts). Another learned potential relaxed the lowest again. DFT relaxed 4 of the proposed structures.", "reaction": "CH3(g) → CH3*", "its_energy_eV": {"covered": {"rev-vdW-DF2": -2.31, "r²SCAN+rVV10": -2.28, "optB88-vdW": -2.26, "RPBE": -1.74, "range": "0.57 eV, 27% of their mean size (0.05 eV without RPBE)", "signs": "agree"}, "clean": {"rev-vdW-DF2": -2.3, "r²SCAN+rVV10": -2.27, "optB88-vdW": -2.23, "RPBE": -1.78}}, "rise_from_the_clean_face_eV": {"rev-vdW-DF2": -0.02, "r²SCAN+rVV10": -0.01, "optB88-vdW": -0.03, "RPBE": 0.04, "range": "0.07 eV, of values near zero (0.02 eV without RPBE)", "signs": "too near zero to tell"}, "in_rev-vdW-DF2": {"bonded": "C to 1 Co and 1 Si; H to 1 Co", "bonded_on_the_clean_face": "C to 1 Co and 1 Si; H to 1 Co", "bonds_to_the_slab_Å": {"C1–Si(s)": [1.93], "C1–Co(s)": [2.36], "H3–Co(s)": [1.83]}, "own_bonds_Å": {"C1–H2": 1.1, "C1–H3": 1.16, "C1–H4": 1.1}, "bader_charge_e": -0.66, "bader_charges_e": {"C1": -0.68, "H2": 0.03, "H3": -0.03, "H4": 0.03}, "work_function_eV": {"the_layer_alone": 3.91, "with_it": 3.82}, "moment_of_the_cell_μB": {"the_layer_alone": 0.19, "with_it": 0.24}, "wavenumbers_cm-1": "152 193 336 491 718 770 1267 1284 1429 2385 2953 3026", "to_the_nearest_spectators_Å": ["H3–H(l) 2.65"], "structure_Å": "C1 0.00 0.00 1.75; H2 0.88 0.09 2.41; H3 -0.42 1.08 1.70; H4 -0.80 -0.58 2.23; Si(s) 0.57 -0.76 0.07; Co(s) -0.46 1.39 -0.11; H(l) -0.59 3.72 1.77"}, "notes": ["Some of the clean face's values are from a cell of another width."], "doubts": ["Some of these results are doubtful; see the notes after them."], "notes_on_the_results": {"doubts": ["CH3* has a moment, but r²SCAN+rVV10 would make the whole slab a magnet. So that method ran without spin, and its energy includes rev-vdW-DF2's change with spin, of -0.00 eV.", "The layer alone has a moment, but r²SCAN+rVV10 would make the whole slab a magnet. So that method ran without spin, and its energy includes rev-vdW-DF2's change with spin, of -0.00 eV."]}, "run_times": ["a search for a fragment's layers with the learned potential PET-MAD (284 atoms): 8,229 s on 16 vCPUs (AMD EPYC).", "anneals by molecular dynamics, and relaxations with a learned potential, and not DFT (154 atoms): 117 s on one shared H100.", "relaxations with a learned potential, and not DFT, 2 runs (154 to 158 atoms): 2 to 3 s each on one shared H100.", "rev-vdW-DF2 relaxation of a slab in our DFT code, 9 runs (154 to 158 atoms): 239 to 783 s each on 16 vCPUs (AMD EPYC, Intel Xeon).", "rev-vdW-DF2 single point on a slab in our DFT code, with a search for lower electronic states, 6 runs (154 to 158 atoms): 78 to 3,207 s each on 16 vCPUs (AMD EPYC, Intel Xeon).", "a search for a fragment's poses with the learned potential PET-MAD (132 atoms): 286 s on 16 vCPUs (Intel Xeon).", "a search for a fragment's poses among spectators with the learned potential PET-MAD (158 atoms): 460 s on 16 vCPUs (Intel Xeon).", "r²SCAN+rVV10 single point on a slab in our DFT code, with a search for lower electronic states, 2 runs (154 to 158 atoms): 317 to 342 s each on 16 vCPUs (Intel Xeon).", "optB88-vdW single point on a slab in our DFT code, with a search for lower electronic states, 2 runs (154 to 158 atoms): 1,054 to 1,840 s each on 16 vCPUs (Intel Xeon).", "RPBE single point on a slab in our DFT code, with a search for lower electronic states, 2 runs (154 to 158 atoms): 1,480 to 2,201 s each on 16 vCPUs (Intel Xeon).", "rev-vdW-DF2 force constants of an adsorbate by finite differences in our DFT code (158 atoms): 1,099 s on 16 vCPUs (Intel Xeon)."]}